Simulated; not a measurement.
{"formula": "CeSI", "space_group": "Pbca", "property": "band gap and magnetic moments under pressure", "method": {"name": "r²SCAN+rVV10, from cells of slightly less and more volume with the shape and atoms relaxed, at 0 K", "program": "dft", "known_error": "In our tests of r²SCAN on nine mostly stiff crystals without moments, the gap's dE/d ln V was on average 1.0 eV from the measured one and its dE/dP 7 meV per GPa, though a soft crystal's error per GPa can be many times that, and those tests say nothing of a magnet's slopes."}, "notes": ["The slopes leave out spin–orbit coupling, which can change them.", "The remaining notes are on the crystal's structure and ground state.", "A real form can lie above another if it is made at high pressure or temperature. DFT can also misrank two forms, as r²SCAN puts rutile above anatase, and hcp Co above bcc.", "r²SCAN leaves the 4f electron of trivalent Ce at the Fermi level, which can make an insulator a metal. A partly filled 4f shell has several states in r²SCAN, and a calculation can end in one that is up to 0.1 eV per atom above the lowest.", "r²SCAN+rVV10 can choose the wrong magnetic order, or give one to a crystal that really has none."], "caution": "Some of these results are doubtful; see the notes after them.", "values": {"gap_slope_with_pressure_meV_per_GPa": -8.5, "gap_slope_with_log_volume_eV": 0.37, "least_direct_gap_slope_with_log_volume_eV": 0.26, "log_moment_slope_with_log_volume": 0.07, "hydrostatic_bulk_modulus_GPa": 43.4}, "structure": {"cell": {"a": 7.041, "b": 14.353, "c": 7.34}, "sites": [["Ce", "8c", 0.2425, 0.0839, 0.0289], ["S", "8c", -0.0004, 0.5242, 0.7576], ["I", "8c", 0.1835, 0.6989, 0.4072]], "relaxed_in": "r²SCAN+rVV10", "starting_structure": "a measured one from the Crystallography Open Database"}, "ground_state": {"method": "r²SCAN+rVV10", "program": "dft", "energy_above_hull_meV_per_atom": 6, "band_gap_eV": 0.86, "band_gap_with_spin_orbit_eV": 0.8, "magnetic_order": "ferromagnetic", "kind_of_order_is_decided_in_this_method": false}, "notes_on_the_results": {"notes": ["With 2% less and more volume (steps of 0.02 in ln V), and the shape and atoms relaxed, in the same magnetic order, the pressure changes by +0.90 and −0.84 GPa, which is a bulk modulus of 43.4 GPa. Each 1% of volume changes a by 0.37%, b by 0.52% and c by 0.11%.", "The r²SCAN+rVV10 gap changes by −7 meV when squeezed and by +7 meV when stretched, so dE/d ln V is 0.37 eV and dE/dP is −8.5 meV per GPa.", "The least direct gap changes by −5 meV when squeezed and by +6 meV when stretched, so its dE/d ln V is 0.26 eV and its dE/dP is −6.0 meV per GPa.", "The integral of the spin density's size, which is 0.37 μB per atom, changes by −0.15% when squeezed and by +0.15% when stretched, so d ln m/d ln V is 0.07. The net moment doesn't change.", "Its elastic constants didn't settle whether the structure is mechanically stable, and these results are for it with its symmetry kept.", "A slope of under 1 eV in the volume is within the method's error, so even its sign is unsure.", "The remaining notes are on the crystal's structure and ground state.", "The crystal lies 6 meV per atom above another structure of this formula, one built by analogy with a form of SmSI, in space group R-3m.", "The magnetic order is undecided, since the lowest states are too close to rank with confidence.", "Beside the open 4f shell of trivalent Ce, the gap in r²SCAN+rVV10 usually opens at the 4f levels, and one of this size was typically a third of HSE06's in our tests."]}, "run_times": {"this_property": ["r²SCAN+rVV10 relaxation in a fixed cell, with its SCF unconverged, 6 runs (24 atoms, 60 k-points, spin-polarised): 6.7 to 8.2 min each on 16 vCPUs (AMD EPYC), summing to 46 min.", "r²SCAN+rVV10 relaxation in a fixed cell, 6 runs (24 atoms, 60 k-points, spin-polarised): from 17 min (1 step) to 44 min (6 steps) on 32 vCPUs (AMD EPYC), summing to 3.2 h.", "r²SCAN+rVV10 single point with band energies, 3 runs (24 atoms, 60 k-points, bands at 26 k-points, spin-polarised): 25 to 28 min each on 16 vCPUs (AMD EPYC), summing to 81 min.", "Together these used 136 vCPU-hours."]}}